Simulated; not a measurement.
{"formula": "PbTi(PO4)2", "space_group": "C2/c", "property": "Seebeck coefficient against doping and temperature", "of": {"carriers": "electrons"}, "method": {"name": "Boltzmann equation at a constant relaxation time, on HSE06's bands with spin–orbit coupling, as our own script fitted them to its levels and r²SCAN's", "program": "The DFT code and BoltzTraP2 26.3.1", "known_error": "In our only tests with gaps over 1 eV in r²SCAN, on three oxides and TiCoSb, whose gaps reach 2.2 eV, it fell short of all 14 measured coefficients, typically by a third."}, "notes": ["BoltzTraP2 interpolated the bands from 195 k-points that symmetry leaves distinct, and misses further points near the edges by about 2 meV.", "Each mass is that of one parabolic band with as many electrons and the same conductivity or Seebeck coefficient.", "While one sign of carrier conducts, the coefficient depends on how the relaxation time changes with energy, and not on its length. The second set of values has scattering in proportion to the density of states, which in doped crystals missed measurements by more, nearly always falling short, and sometimes had the wrong sign.", "Doping only moves the Fermi level in the static crystal's bands, which is crude at 10²¹ per cm³. Phonon drag and polarons are left out, and whether the crystal can be so doped or so heated isn't calculated.", "The remaining notes are on the crystal's structure and ground state.", "In a wide-gap oxide of Ti, V, Nb, Ta, Mo or W, the gap in r²SCAN is typically 0 to 15% below the measured edge of absorption, by our tests."], "caution": "Some of these results are doubtful; see the notes after them.", "values": {"net_doping_per_cm3": [1e+18, 1e+19, 1e+20, 1e+21], "seebeck_coefficient_microvolt_per_K": {"300 K": [-718, -520, -322, -132], "600 K": [-776, -577, -379, -181], "900 K": [-807, -608, -410, -211]}, "seebeck_coefficient_with_scattering_by_density_of_states_microvolt_per_K": {"300 K": [-681, -483, -288, -112], "600 K": [-752, -554, -356, -160], "900 K": [-785, -586, -388, -189]}, "seebeck_coefficient_by_axis_microvolt_per_K": {"best conducting": {"300 K": [-732, -534, -336, -144], "600 K": [-781, -582, -384, -183], "900 K": [-804, -606, -407, -207]}, "second": {"300 K": [-689, -491, -292, -97], "600 K": [-754, -555, -357, -163], "900 K": [-793, -594, -396, -199]}, "third": {"300 K": [-672, -474, -278, -107], "600 K": [-859, -662, -467, -301], "900 K": [-947, -749, -551, -358]}}, "conductivity_over_relaxation_time_1e18_per_ohm_m_s": {"300 K": [0.0072, 0.072, 0.71, 6.4], "600 K": [0.0054, 0.054, 0.54, 4.9], "900 K": [0.004, 0.04, 0.4, 3.7]}, "conductivity_over_relaxation_time_by_axis_1e18_per_ohm_m_s": {"best conducting": {"300 K": [0.015, 0.15, 1.5, 14], "600 K": [0.012, 0.12, 1.2, 11], "900 K": [0.009, 0.09, 0.9, 8.3]}, "second": {"300 K": [0.0064, 0.064, 0.62, 4.7], "600 K": [0.0039, 0.038, 0.38, 3.2], "900 K": [0.0026, 0.026, 0.26, 2.3]}, "third": {"300 K": [0.0004, 0.004, 0.038, 0.26], "600 K": [0.00031, 0.0031, 0.031, 0.3], "900 K": [0.00041, 0.0041, 0.041, 0.42]}}, "fermi_level_above_the_conduction_band_bottom_eV": {"300 K": [-0.16, -0.1, -0.04, 0.04], "600 K": [-0.37, -0.25, -0.13, 0.0], "900 K": [-0.6, -0.42, -0.24, -0.05]}, "conductivity_mass_in_electron_masses": {"300 K": [3.9, 3.9, 3.9, 4.4], "600 K": [5.2, 5.2, 5.2, 5.7], "900 K": [7.0, 7.0, 7.1, 7.7]}, "seebeck_mass_in_electron_masses": {"300 K": [5.7, 5.7, 5.7, 5.1], "600 K": [4.5, 4.5, 4.4, 4.1], "900 K": [3.8, 3.8, 3.7, 3.5]}, "highest_power_factor_over_relaxation_time_1e10_W_per_m_K2_s": {"300 K": 12, "600 K": 16, "900 K": 16}, "doping_at_that_power_factor_per_cm3": {"300 K": 6e+20, "600 K": 9e+20, "900 K": 1e+21}, "seebeck_coefficient_at_that_power_factor_microvolt_per_K": {"300 K": -175, "600 K": -187, "900 K": -211}, "gap_of_these_bands_eV": 4.22}, "structure": {"cell": {"a": 16.72, "b": 5.18, "c": 8.249, "beta": 116.22}, "sites": [["Pb", "4e", 0, 0.662, 0.25], ["Ti", "4c", 0.25, 0.25, 0], ["P", "8f", 0.1441, 0.2374, 0.2585], ["O", "8f", 0.0505, 0.2923, 0.1137], ["O", "8f", 0.1478, 0.0247, 0.8511], ["O", "8f", 0.169, 0.4551, 0.4025], ["O", "8f", 0.2142, 0.2313, 0.1865]], "relaxed_in": "r²SCAN", "starting_structure": "a calculated one from the Materials Project"}, "ground_state": {"method": "r²SCAN", "program": "dft", "energy_above_hull_meV_per_atom": 0, "magnetic_order": "none"}, "notes_on_the_results": {"notes": ["The bands are r²SCAN's, corrected by a fit to HSE06's own levels at 37 k-points. Near the edges the fit misses a point that is left out of it by about 5 meV, on average.", "The bands have a gap of 4.22 eV, against a gap of 3.07 eV in r²SCAN with spin–orbit coupling.", "Within 0.3 eV of their bottom, the conduction bands have minima at Γ (one valley), at Γ (one valley, 0.20 eV higher) and at Γ (one valley, 0.27 eV higher).", "The values without an axis are for grains of all orientations side by side. In so low a symmetry the axes are the conductivity's principal ones, which are found anew at each doping and temperature. It can conduct under 5% as well along the third as it does at best, so the coefficient there is of little use.", "The highest power factor is sought among the dopings of 10¹⁷ to 10²¹ per cm³ that give the coefficient the carriers' own sign, and leave the Fermi level within 0.5 eV of the gap. At 900 K it is still rising at one of those limits."]}, "run_times": {"this_property": ["r²SCAN+SOC single point with band energies, 6 runs (24 atoms, 36 k-points): from 16 s (bands at 7 k-points) to 49 s (bands at 71 k-points) on 16 vCPUs (AMD EPYC), summing to 3.3 min.", "Gaussian-process model of a hybrid's correction to the bands, 3 runs: 2 to 3 s each on 4 vCPUs (AMD EPYC), summing to 7 s.", "HSE06+SOC single point with band energies, 3 runs (24 atoms, 16 k-points, light settings): from 92 s (bands at 9 k-points) to 1.7 min (bands at 12 k-points) on 32 vCPUs, summing to 4.8 min.", "BoltzTraP2, band interpolation and Boltzmann transport (24 atoms, 17 bands, 195 irreducible k-points): 9 s on 4 vCPUs (AMD EPYC).", "BoltzTraP2, band interpolation and search for valleys (24 atoms, 17 bands, 195 irreducible k-points): 4 s on 4 vCPUs (AMD EPYC).", "Together these used 3.5 vCPU-hours."]}}